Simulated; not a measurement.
{"formula": "RbYbS2", "space_group": "R-3m", "property": "orbital make-up of the electronic states", "method": {"name": "r²SCAN+rVV10, with Löwdin's projections of the states", "program": "our DFT code", "known_error": "In our tests on 61 crystals, our DFT code and VASP agreed within 0.05 eV on a centre and 1 point on a share nine times in ten, but another choice of orbitals often changes a share by 10 to 60% of itself, and typically moves a centre by 0.1 eV, or by 0.3 for an early metal's d and 0.7 for a metal's p."}, "notes": ["Our DFT code projects the states on free atoms' orbitals, made orthogonal by Löwdin's method, and our own script averages over energy, so counts and shares are approximate.", "A shell's centre is the mean energy of the middle 80% of its filled states, over all its element's atoms, and its marks are the means around their 10% and 90% points. Its count includes its share of the bonds, so a formally empty shell has one too.", "Energies are from the Fermi level, and states are counted down to −12 eV, or −17 for Rb 4p, Yb 5d and S 3p. A shell may have gaps between its marks, so its centre is a mean and needn't be a level. Weight in a distant band can pull a mark far out, and the centre too.", "Densities of states are of both spins, and are converged to about 5%, except beside narrow peaks and in dips. Those at the Fermi level are averaged over about 0.1 eV, so beside a steep edge they take in its tail.", "The empty d shell of Rb isn't projected on, though those of Ca, Sr and Ba are. So the other atoms' figures take in part of that weight, and can read up to about a fifth higher than they would beside one of those three.", "The rest of the states lies in shells that aren't named, such as most elements' outer s, or in no orbital, as between the atoms. Most metals' empty p shells aren't projected on, so their neighbours' counts and shares take in part of that weight.", "The d shell of Yb is wide enough to take in part of the neighbours' states, so its weight in the filled states and at the Fermi level can be too high.", "These states are calculated without spin–orbit coupling, which would split Rb 4p and Yb 4f.", "The remaining notes are on the crystal's structure and ground state.", "r²SCAN binds trivalent Yb too weakly, by about 0.6 eV for each Yb atom beyond its usual error, and divalent YbCl₂ by 0.4, in our tests against measurement. It also puts Yb's filled 4f levels too high, which narrows the gap of a compound of divalent Yb or closes it.", "r²SCAN+rVV10 can give a metal moments that are too large, or that the real one lacks, and can choose the wrong order."], "caution": "The crystal's structure or ground state is in some doubt; see the notes after the results.", "values": {"filled_shells": {"Rb 4p": {"electrons_per_atom": 6.0, "centre_eV": -10.45, "lower_mark_eV": -11.1, "upper_mark_eV": -10.2}, "Yb 5d": {"electrons_per_atom": 2.0, "centre_eV": null, "lower_mark_eV": null, "upper_mark_eV": -1.3}, "Yb 4f": {"electrons_per_atom": 13.2, "centre_eV": -1.76, "lower_mark_eV": -2.5, "upper_mark_eV": -0.9}, "S 3p": {"electrons_per_atom": 4.8, "centre_eV": -1.68, "lower_mark_eV": -2.9, "upper_mark_eV": -0.7}}, "states_at_the_fermi_level_per_eV_per_atom": 0.45, "mean_states_per_eV_per_atom_in_ranges_from_the_fermi_level": {"−1.5 to 0 eV": 1.35, "−0.3 to 0 eV": 0.24, "0 to 0.3 eV": 0.82, "0 to 1.5 eV": 0.17}, "shares_at_the_fermi_level_percent": {"Yb 4f": 73, "S 3p": 25, "the rest": 1}, "states_at_the_fermi_level_per_eV_per_atom_of_its_element": {"Yb 5d": 0.007, "Yb 4f": 1.32, "S 3p": 0.23}}, "structure": {"cell": {"a": 4.018, "c": 22.567}, "sites": [["Rb", "3a", 0, 0, 0], ["Yb", "3b", 0, 0, 0.5], ["S", "6c", 0, 0, 0.2298]], "relaxed_in": "r²SCAN+rVV10", "starting_structure": "a measured one from the Crystallography Open Database"}, "ground_state": {"method": "r²SCAN+rVV10", "program": "our DFT code", "energy_above_hull_meV_per_atom": 1, "magnetic_order": "antiferromagnetic"}, "notes_on_the_results": {"notes": ["Part of Yb 5d lies far down, among the s bands, which pull its lower mark down to −11.7 eV, and can pull its centre too, which comes out at −4.24 eV, so neither is given as a value.", "Within 1.5 eV of the Fermi level the density of states, per eV and atom and averaged over about 0.1 eV, is highest (3.18) at −1.05 eV. It stays above half of that from −1.28 to −0.73 eV. Within 1.5 eV of the Fermi level it is lowest (0.000) at the upper end of that range.", "The remaining notes are on the crystal's structure and ground state.", "With an open 4f shell on Yb, the crystal may really have a gap: in our tests r²SCAN left none in NaYbS₂, to which HSE06 gave 2.2 eV."]}, "run_times": {"this_property": ["Our DFT code, r²SCAN+rVV10 single point with density of states (16 atoms, 150 k-points, 720-point k-mesh for the density of states, spin-polarised): 2.1 min on 16 vCPUs (AMD EPYC)."]}}